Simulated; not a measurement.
{"formula": "Y(HSO4)3·H2O", "space_group": "P-1", "property": "effective masses", "method": {"name": "r²SCAN without spin–orbit coupling or phonons, as the bare bands' conductivity masses, averaged over each edge's carriers at 300 K", "program": "The DFT code and BoltzTraP2 26.3.1"}, "notes": ["A carrier's mass is the harmonic mean over directions.", "The distance to the next band is the least at one k-point, among the states within 0.1 eV of the edge.", "A density-of-states mass gives the effective density of states at 300 K, and can lie under the conductivity mass where a band isn't parabolic.", "Values are capped at 50 mₑ. A heavier mass is only rough, and the interpolation's noise can make it far too light.", "Coordinates of k are in the reciprocal axes of the conventional cell.", "The remaining notes are on the crystal's structure and ground state.", "The gap in r²SCAN is typically 20 to 30% too narrow, by our tests."], "caution": "Some of these results are doubtful; see the notes after them.", "values": {"electron_mass_mₑ": 6.9, "electron_masses_by_direction_mₑ": {"at 17° from [1−10]": 4.9, "at 7° from c": 8.1, "at 21° from [110]": 9.3}, "electron_density_of_states_mass_mₑ": 5.7, "effective_density_of_conduction_states_at_300_K_per_cm3": 3.5e+20, "conduction_bottom_at": "zone-boundary point k = (0.5, 0, 0)", "distance_to_the_next_conduction_band_eV": 0.01, "hole_mass_mₑ": 21, "hole_masses_by_direction_mₑ": {"at 2° from a": 7.7, "at 19° from c": "over 50", "at 14° from the normal to the ac plane": "over 50"}, "hole_density_of_states_mass_mₑ": 16, "effective_density_of_valence_states_at_300_K_per_cm3": 1.6e+21, "valence_top_at": "zone-boundary point k = (0, 0.5, 0)", "distance_to_the_next_valence_band_eV": 0.02}, "structure": {"cell": {"a": 6.814, "b": 7.943, "c": 9.605, "alpha": 81.01, "beta": 77.44, "gamma": 77.7}, "sites": [["Y", "2i", 0.1342, 0.1831, 0.1959], ["H", "2i", 0.0575, 0.2602, 0.6933], ["H", "2i", 0.2127, 0.4388, 0.3638], ["H", "2i", 0.4047, 0.2917, 0.3695], ["H", "2i", 0.428, 0.6346, 0.1168], ["H", "2i", 0.5023, 0.6435, 0.3939], ["S", "2i", 0.1969, 0.3848, 0.8175], ["S", "2i", 0.2148, 0.7983, 0.4525], ["S", "2i", 0.305, 0.8307, 0.9623], ["O", "2i", 0.0534, 0.5336, 0.7681], ["O", "2i", 0.1063, 0.8557, 0.5889], ["O", "2i", 0.1172, 0.6806, 0.3988], ["O", "2i", 0.1574, 0.3388, 0.9717], ["O", "2i", 0.175, 0.2294, 0.7461], ["O", "2i", 0.1874, 0.8134, 0.8579], ["O", "2i", 0.1947, 0.9573, 0.06], ["O", "2i", 0.2673, 0.9399, 0.3441], ["O", "2i", 0.2751, 0.3233, 0.3378], ["O", "2i", 0.3275, 0.6489, 0.0526], ["O", "2i", 0.4113, 0.4051, 0.7663], ["O", "2i", 0.422, 0.6879, 0.4863], ["O", "2i", 0.4912, 0.1376, 0.1041]], "relaxed_in": "r²SCAN", "starting_structure": "a calculated one from the Materials Project"}, "ground_state": {"method": "r²SCAN", "program": "dft", "energy_above_hull_meV_per_atom": 0, "magnetic_order": "none"}, "notes_on_the_results": {"notes": ["Holes, whose edge lies at the zone-boundary point k = (0, 0.5, 0): 7.67 mₑ at 2° from a, 170 at 19° from c and 250 at 14° from the normal to the ac plane, with a harmonic mean of 21.4. Their density-of-states mass, with all bands and valleys, is 16.0 mₑ. At the edge's own wavevector, the next band lies 0.19 eV lower. Among the states within 0.1 eV of the edge, that vertical distance falls to about 0.02 eV.", "HSE06 puts the conduction bottom at Γ, so the electrons' masses may differ from these.", "HSE06 puts the valence top at Γ, so the holes' masses may differ from these."], "on_the_method": {"known_error": "We have no test on bands as narrow as its electrons' and holes', whose masses depend strongly on the functional, and whose real carriers often hop as small polarons."}}, "run_times": {"this_property": ["r²SCAN single point with band energies, 6 runs (44 atoms, 24 k-points): from 12 s (bands at 1 k-point) to 76 s (bands at 320 k-points) on 16 vCPUs (AMD EPYC), summing to 4.4 min.", "BoltzTraP2, band interpolation and Boltzmann transport (44 atoms, 10 bands, 435 irreducible k-points): 10 s on 4 vCPUs (AMD EPYC).", "Together these used 71 vCPU-minutes."]}}